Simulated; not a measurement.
{"subject": "Diffusion of one Zn adatom on monolayer WS₂", "series": ["Adatoms on monolayer WS₂, in which the adatom changes", "Zn adatoms on free-standing monolayers, in which the monolayer changes"], "substrate": "The cell has W₁₆S₃₂ and one adatom, in 12.68 × 12.68 Å at 60°, and is 18.6 Å high. The sheet is free-standing, with no atom held, and its unstrained r²SCAN+rVV10 lattice constant is 3.170 Å. The clean slab was relaxed in each semilocal method, also from one random shake, which found nothing lower by over 0.02 eV.", "method": {"r²SCAN+rVV10": "Plane-wave PAW in the DFT code, with a cutoff of 450 eV (the middle of a smooth one), 2 × 2 k-points centred on Γ, Gaussian smearing of 0.01 eV extrapolated to zero, and a dipole correction. Spin is collinear, with a free moment. Each site and saddle is converged to 0.03 eV/Å on DFT's own forces, and each saddle's DFT curvature along its path is negative or nearly zero, unless a doubt says otherwise. Forces had an SCF tolerance of 1e-6 eV an atom, which is looser than the default. Each energy had the default, and the program's search for lower electronic states.", "rev-vdW-DF2": "Converged in the same way at its own lattice constant (+0.1%), with a cutoff of 420 eV. Its points began at r²SCAN+rVV10's, and it had no search of its own for other sites or paths.", "PBEsol": "Converged in the same way at its own lattice constant (-0.8%), with a cutoff of 420 eV. Its points began at r²SCAN+rVV10's, and it had no search of its own for other sites or paths.", "HSE06+D3(BJ)": "Single points on r²SCAN+rVV10's structures, at 420 eV, with the search for lower electronic states. D3 has its published weights, under which its coefficients can jump along a path, so the barriers are HSE06's without it. Only each route's highest saddle was repeated.", "search": "The learned potential PET-MAD-S v1.6.0 and then PET-OMat-S v1.0.0, corrected to this case's 15 r²SCAN+rVV10 points, proposed the structures. From 6 unlike places it found 2 sites and traced 2 paths between sites. Exchange with the surface's atoms isn't covered. Every energy here is DFT's, but which sites a saddle joins, and the stability of each point in other directions, rest on that corrected potential.", "left_out": "The energies have no zero-point or thermal part, and no spin–orbit coupling. The cell is neutral, and the surface has no defects but those named."}, "known_errors": ["Against 87 measured barriers on flat faces, mostly of metals, r²SCAN+rVV10's median error is 26% (0.08 eV), more often too high than too low, which misses our mark of 20%. Between cases that share an adatom or a substrate and differ by over 0.1 eV, it has the right order in 169 of 186 pairs, with a mean error of 47% of the mean difference. The measurements have errors too, and those of different laboratories sometimes differ severalfold. Only 9 of them aren't on metals (Ge(001), Si(001), TiO2(110), graphene), and there the median error is 31% (0.09 eV), or 26% in PBEsol.", "Against 26 measured adsorption energies of metal atoms, nearly all on metals, r²SCAN+rVV10's median error is 26% (0.53 eV; always guessing the measured median gives 15%), and it binds too strongly in 21. That misses our mark of 10%.", "A harder search from other starts, begun on another potential, was made for 10 random cases of this sort. It changed 1 of 8 barriers by over 0.03 eV (+0.03 eV), and 1 more had a value in only one of the searches. Rearranged structures are only met by chance, and it met one over 0.1 eV below the usual search's lowest in none of those cases. In one its lowest site was 0.4 eV (15%) higher.", "In 5 random cases on sheets, a wider cell changed barriers by a mean of 0.01 eV (2% of their mean size) and at most 0.02 eV, and adsorption energies by a mean of 0.03 eV (1% of their mean size) and at most 0.08 eV. In 1 case the larger cell gave no barrier."], "meanings": "An adsorption energy is from the clean slab and the free atom, and is negative where the atom binds. A barrier for hopping is the highest saddle on the lowest route that was found from the adatom's lowest site to a copy of it, less that site's energy. A structure counts as rearranged, and not as a site, if an atom of the slab has left its place, or if the adatom lies over 2 Å below where it would touch the slab from above (by covalent radii).", "energies_eV": {"barrier for hopping, in the easiest direction": {"r²SCAN+rVV10": 0.015, "rev-vdW-DF2": 0.009, "PBEsol": 0.026, "HSE06": 0.002}, "adsorption energy": {"r²SCAN+rVV10": -0.169, "rev-vdW-DF2": -0.15, "PBEsol": -0.119, "HSE06+D3(BJ)": -0.404}}, "agreement_between_methods": ["The barrier for hopping spans 0.024 eV among these 4 methods, or 185% of their mean size.", "The adsorption energy spans 0.285 eV among these 4 methods, or 135% of their mean size.", "They agree on the sign of each energy that more than one of them gives."], "rates_per_second": {"about": "At 25, 100, 250 and 400 °C, for crossing one copy of that saddle from the site that its barrier counts from, by transition-state theory with no tunnelling or recrossing. Every method takes r²SCAN+rVV10's prefactors, which treat the adatom alone, on a held slab, as a quantum harmonic oscillator. The prefactors haven't been checked against measurements, and an error of 0.1 eV in a barrier changes a rate 49-fold at 25 °C and 5.6-fold at 400 °C.", "hopping, in the easiest direction": {"prefactor": "6.2e11, 6.2e11, 6.2e11, 6.2e11 (from vibrations of 0.6, 0.6 and 1.0 THz at the site, and 0.7 and 1.0 THz across the saddle)", "note": "The barrier is under 3 kT from 25 °C in r²SCAN+rVV10, rev-vdW-DF2, PBEsol and HSE06. The motion is then no longer by separate hops, and the rate is only a scale.", "r²SCAN+rVV10": "3.4e11, 3.9e11, 4.4e11, 4.8e11", "rev-vdW-DF2": "4.4e11, 4.7e11, 5.1e11, 5.3e11", "PBEsol": "2.2e11, 2.8e11, 3.5e11, 3.9e11", "HSE06": "5.7e11, 5.8e11, 5.9e11, 6.0e11", "fastest_over_slowest": "2.5, 2.1, 1.7, 1.5"}}, "routes_in_r²SCAN+rVV10": {"barrier for hopping, in the easiest direction": "Routes of this height span the whole plane. On the corrected potential one of them has 3 moves, of 1.6, 0.4 and 1.6 Å, and advances by (-1.6, -2.8) Å."}, "sites_and_saddles_in_r²SCAN+rVV10": {"lowest site": {"place": "the site above W", "nearest_neighbours_A": "3 S at 3.39", "height_over_the_clean_slab's_outermost_atom_A": 2.86, "most_displaced_atom_of_the_slab": "W, by 0.01 Å", "adatom's_Bader_charge_e": 0.06, "adatom's_Hirshfeld_moment_muB": 0.0, "highest_filled_and_lowest_empty_level_at_the_sampled_k_points_from_the_vacuum_eV": {"r²SCAN+rVV10": [-5.79, -3.74], "HSE06+D3(BJ)": [-5.9, -3.5]}, "atoms_around_the_adatom_A": "Zn 0.00 0.00 0.00; S 1.59 0.91 -2.85; S -1.59 0.91 -2.85; S 0.00 -1.84 -2.85; W 0.00 -0.01 -4.41; S 0.00 3.66 -2.85; S 3.17 -1.84 -2.85; S -3.17 -1.84 -2.85"}, "saddle of the hop": {"energy_over_the_lowest_site_eV": 0.015, "place": "0.6 Å from a hexagon's centre", "nearest_neighbours_A": "1 S at 3.38, 1 S at 3.39, 1 S at 3.82, 1 S at 4.28", "height_over_the_clean_slab's_outermost_atom_A": 2.97, "most_displaced_atom_of_the_slab": "S, by 0.01 Å", "adatom's_Bader_charge_e": 0.06, "adatom's_Hirshfeld_moment_muB": 0.0, "highest_filled_and_lowest_empty_level_at_the_sampled_k_points_from_the_vacuum_eV": {"r²SCAN+rVV10": [-5.82, -3.74], "HSE06+D3(BJ)": [-5.93, -3.49]}, "adatom's_rough_share_of_the_motion_along_the_path": 0.98, "atoms_around_the_adatom_A": "Zn 0.00 0.00 0.00; S -0.49 1.54 -2.97; S 1.10 -1.22 -2.97; S -2.08 -1.21 -2.97; S 2.68 1.53 -2.97; W 1.09 0.62 -4.53"}}, "clean_surface": {"band_edges_on_a_Γ_centred_3x3_mesh_from_the_vacuum_eV": {"r²SCAN+rVV10": [-5.95, -3.98], "HSE06+D3(BJ)": [-6.12, -3.79]}, "the_same_at_the_k_points_of_the_adatom's_runs,_which_can_miss_the_edges": {"r²SCAN+rVV10": [-5.98, -3.7], "HSE06+D3(BJ)": [-6.19, -3.47]}}, "free_atom": {"moment_muB": {"r²SCAN+rVV10": 0.0, "rev-vdW-DF2": 0.0, "PBEsol": 0.0, "HSE06+D3(BJ)": 0.0}}, "run_times": ["r²SCAN+rVV10 scan of a sheet's lattice constant in the DFT code (3 atoms): 13 s on 8 vCPUs (AMD EPYC).", "r²SCAN+rVV10 relaxation of a clean slab (48 atoms): 66 s on 16 vCPUs (AMD EPYC).", "search for sites and paths on the learned potential PET-MAD-S v1.6.0 (49 atoms): 55 s on 8 vCPUs (AMD EPYC).", "r²SCAN+rVV10 single points that steer the search in the DFT code, 5 runs (49 atoms): 11 to 15 s each on one H100.", "search for sites and paths on the learned potential PET-OMat-S v1.0.0, corrected to the DFT points so far, 3 runs (49 atoms): 44 to 111 s each on 8 vCPUs (AMD EPYC, Intel Xeon).", "r²SCAN+rVV10 points that settle a minimum, and its search for lower states, in the DFT code, 2 runs (49 atoms): 24 to 32 s each on one H100.", "r²SCAN+rVV10 points that settle a saddle, and its search for lower states, in the DFT code (49 atoms): 34 s on one H100.", "r²SCAN+rVV10 single point of a clean slab, with the search for lower states, in the DFT code (48 atoms): 67 s on 16 vCPUs (AMD EPYC).", "r²SCAN+rVV10 states of a free atom in the DFT code (1 atoms): 23 s on 8 vCPUs (AMD EPYC).", "r²SCAN+rVV10 single point of a clean slab, for its band edges, in the DFT code (48 atoms): 16 s on 32 vCPUs (Intel Xeon).", "r²SCAN+rVV10 single points for the adatom's vibrations in the DFT code, 2 runs (49 atoms): 17 s each on one H100.", "rev-vdW-DF2 scan of a sheet's lattice constant in the DFT code (3 atoms): 23 s on 8 vCPUs (AMD EPYC).", "rev-vdW-DF2 relaxation of a clean slab, 2 runs (48 atoms): 11 to 73 s each on 16 vCPUs (AMD EPYC, Intel Xeon 6975P-C).", "rev-vdW-DF2 single point of a clean slab, with the search for lower states, in the DFT code (48 atoms): 62 s on 16 vCPUs (Intel Xeon).", "rev-vdW-DF2 states of a free atom in the DFT code (1 atoms): 14 s on 8 vCPUs (AMD EPYC).", "rev-vdW-DF2 points that settle a minimum, and its search for lower states, in the DFT code, 2 runs (49 atoms): 20 to 21 s each on one H100.", "rev-vdW-DF2 points that settle a saddle, and its search for lower states, in the DFT code (49 atoms): 28 s on one H100.", "PBEsol scan of a sheet's lattice constant in the DFT code (3 atoms): 12 s on 8 vCPUs (AMD EPYC).", "PBEsol relaxation of a clean slab, 2 runs (48 atoms): 9 to 92 s each on 16 vCPUs (AMD EPYC, Intel Xeon).", "PBEsol single point of a clean slab, with the search for lower states, in the DFT code (48 atoms): 34 s on 16 vCPUs (AMD EPYC).", "PBEsol states of a free atom in the DFT code (1 atoms): 11 s on 8 vCPUs (AMD EPYC).", "PBEsol points that settle a minimum, and its search for lower states, in the DFT code, 2 runs (49 atoms): 18 to 20 s each on one H100.", "PBEsol points that settle a saddle, and its search for lower states, in the DFT code (49 atoms): 26 s on one H100.", "HSE06+D3(BJ) single point of a clean slab, with the search for lower states, in the DFT code (48 atoms): 701 s on 32 vCPUs (AMD EPYC 9755).", "HSE06+D3(BJ) states of a free atom in the DFT code (1 atoms): 31 s on 8 vCPUs (AMD EPYC 9755).", "HSE06+D3(BJ) single point of a clean slab, for its band edges, in the DFT code (48 atoms): 32 s on 32 vCPUs (Intel Xeon).", "HSE06+D3(BJ) single points, with the search for lower states, in the DFT code (49 atoms): 43 s on one H100."]}